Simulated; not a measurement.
{"formula": "KAgBiF5", "space_group": "C2/c", "property": "Bader charges", "method": {"name": "r²SCAN, with Bader's analysis of the density", "program": "our DFT code", "known_error": "In our tests on over 100 crystals, our DFT code's and VASP's mean charges of an element differed by 0.01 e in the median, and by about 0.3 e at most, in perchlorates, where our DFT code's match a calculation with all the electrons."}, "notes": ["A Bader charge is not an oxidation state: in a salt it's usually smaller, and in an alloy it also counts how the atoms share the space.", "Our own script averages the atoms' charges, and gives any maximum of the density on a bond between two like atoms of a non-metal or metalloid to those atoms.", "The values leave out spin–orbit coupling.", "The remaining notes are on the crystal's structure and ground state.", "r²SCAN puts Cu's and Ag's filled d levels too high, so such a compound's gap is typically 1 to 2 eV too narrow, and can close.", "With spin–orbit coupling a gap in r²SCAN is usually too narrow, so it needn't be nearer the real one than the gap without."], "values": {"mean_charges_e": {"K": 0.9, "Ag": 0.76, "Bi": 2.24, "F": -0.78}, "mean_basin_volumes_Å3": {"K": 20.5, "Ag": 24.0, "Bi": 17.7, "F": 17.2}}, "structure": {"cell": {"a": 6.905, "b": 10.811, "c": 8.114, "beta": 100.68}, "sites": [["K", "4e", 0, 0.3526, 0.25], ["Ag", "4e", 0, 0.6612, 0.25], ["Bi", "4a", 0, 0, 0], ["F", "4e", 0, 0.1008, 0.25], ["F", "8f", 0.1312, 0.1736, 0.6215], ["F", "8f", 0.1856, 0.4339, 0.9814]], "relaxed_in": "r²SCAN", "starting_structure": "a calculated one from the Alexandria database"}, "ground_state": {"method": "r²SCAN", "program": "our DFT code", "energy_above_hull_meV_per_atom": 112, "magnetic_order": "none"}, "run_times": {"this_property": ["Our DFT code, r²SCAN single point with Bader charges (16 atoms, 144 k-points): 13 s on 16 vCPUs (Intel Xeon)."]}}